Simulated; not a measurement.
{"formula": "Ca2LaIr9", "space_group": "R-3m", "property": "relaxed structure and formation energy", "method": {"name": "r²SCAN", "program": "our DFT code", "known_error": "On alloys and other crystals with few anions or none in our tests, it missed measured formation enthalpies by 0.05 eV per atom and volumes by 1.5% on average. Its competing phases and elements may have used any of our builds. Put on one zero, their energies agreed within 0.13 meV per atom in nine of ten, but about one magnetic run in fifty ended in another state."}, "notes": ["A learned potential took the relaxation's first steps, and DFT finished it. No distortion of lower symmetry was looked for, except any that an order of spins or orbitals brings, so the crystal may be unstable against one.", "The values with spin–orbit coupling rest on a further run, with no atom moved. All the others leave it out. In our tests on six compounds, our DFT code and VASP differed by 0.01 eV per atom on average in the coupling's effect on the formation energy.", "The hull is built from a list of measured and predicted phases of these elements, in the same method. Most of those were relaxed by a learned potential and then loosely by DFT, which in a few left the potential's cell as it was.", "In our tests the cohesive energies of 22 transition metals missed by 0.4 eV per atom on average, and a compound carries its elements' errors in proportion.", "The states at the Fermi level are averaged over about 0.1 eV.", "A label such as Ir1 counts that element's sites, in the structure's order.", "The formation energy is relative to fcc Ca, double hcp La and fcc Ir.", "Our list of phases has no other structure of this formula, so none was compared."], "values": {"formation_energy_eV_per_atom": -0.425, "energy_above_hull_meV_per_atom": 43, "cohesive_energy_eV_per_atom": 6.44, "band_gap_eV": 0.0, "states_at_fermi_level_per_eV_per_atom": 0.94, "unenhanced_sommerfeld_coefficient_mJ_per_K2_per_mol_of_atoms": 2.21, "density_g_per_cm3": 15.11, "volume_Å3_per_atom": 17.85, "magnetic_order": "none", "formation_energy_with_spin_orbit_eV_per_atom": -0.442, "band_gap_with_spin_orbit_eV": 0.0, "states_at_fermi_level_with_spin_orbit_per_eV_per_atom": 0.99, "dimensions_of_bonding": 3, "is_polar": false, "nearest_neighbours_Å": {"Ir–Ir": 2.62, "La–Ir": 3.08, "Ca–Ir": 3.09}, "neighbours": {"Ca": "12 Ir (6 at 3.09, 3 at 3.15 and 3 at 3.25 Å), 3 Ca at 3.35 Å and 1 La at 3.68 Å", "La": "18 Ir (6 at 3.08 and 12 at 3.42 Å) and 2 Ca at 3.68 Å", "Ir1": "6 Ir at 2.68 Å and 6 Ca at 3.15 Å [icosahedron]", "Ir2": "9 Ir (3 at 2.62, 3 at 2.64 and 3 at 3.08 Å) and 3 La at 3.08 Å", "Ir3": "7 Ir at 2.62 to 2.69 Å, 3 Ca (2 at 3.09 and 1 at 3.25 Å) and 2 La at 3.42 Å [icosahedron]"}, "lowest_mixture_of_other_formulas": [{"formula": "CaIr2", "space_group": "P6_3/mmc", "share_of_atoms": 0.5, "formation_energy_eV_per_atom": -0.545, "structure_is_by_analogy": true}, {"formula": "LaIr2", "space_group": "Fd-3m", "share_of_atoms": 0.25, "formation_energy_eV_per_atom": -0.781, "structure_is_from": "the Materials Project"}, {"formula": "Ir", "share_of_atoms": 0.25}], "energy_above_that_mixture_meV_per_atom": 43}, "structure": {"cell": {"a": 5.343, "c": 25.991}, "sites": [["Ca", "6c", 0, 0, 0.1415], ["La", "3a", 0, 0, 0], ["Ir", "3b", 0, 0, 0.5], ["Ir", "6c", 0, 0, 0.3326], ["Ir", "18h", 0.1655, 0.8345, 0.4152]], "relaxed_in": "r²SCAN", "before_relaxation": {"source": "a calculated one from the Alexandria database", "space_group": "R-3m", "cell": {"a": 5.378, "c": 26.173}, "sites": [["Ca", "6c", 0, 0, 0.1414], ["La", "3a", 0, 0, 0], ["Ir", "3b", 0, 0, 0.5], ["Ir", "6c", 0, 0, 0.3328], ["Ir", "18h", 0.1658, 0.8342, 0.4152]]}}, "notes_on_the_results": {"notes": ["No lower state came from starting with parallel or opposed spins."]}, "run_times": {"relaxation_and_ground_state": ["The learned potential PET-MAD, first guess at the structure, which DFT may not use (12 atoms): 16 s on 4 vCPUs (AMD EPYC).", "Our DFT code, r²SCAN single point, 14 runs (12 atoms): from 14 s (196 k-points, light settings) to 44 s (196 k-points, spin-polarised, light settings) on 4 vCPUs (Intel Xeon), summing to 6.7 min.", "Our DFT code, r²SCAN single point, 5 runs (spin-polarised, light settings): from 15 s (12 atoms, 196 k-points) to 46 s (24 atoms, 100 k-points) on 16 vCPUs, summing to 2.1 min.", "Our DFT code, r²SCAN relaxation (12 atoms, 196 k-points, 5 steps): 6 s on 16 vCPUs (AMD EPYC).", "Our DFT code, r²SCAN single point with band energies (12 atoms, 242 k-points, bands at 150 k-points): 12 s on 16 vCPUs (AMD EPYC).", "Our DFT code, r²SCAN single point with density of states (12 atoms, 108 k-points, 864-point k-mesh for the density of states): 6 s on 16 vCPUs (AMD EPYC).", "Our DFT code, r²SCAN+SOC single point with density of states (12 atoms, 108 k-points, 864-point k-mesh for the density of states): 30 s on 16 vCPUs (AMD EPYC).", "Together these used 76 vCPU-minutes."]}}